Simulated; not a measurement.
{"material": "CoSn₂ with Cu on 1 of 8 Co sites and Al on 2 of 16 Sn sites", "family": "alloyed compounds of solder joints and wire bonds", "design": {"compound": "CoSn2", "pad_additive": "Cu", "pad_percent": 10, "solder_additive": "Al", "solder_percent": 10}, "method": "r²SCAN with PAW at 550 eV and 0.25 eV of Methfessel–Paxton smearing, on a k-mesh that stands for a block about 54 Å wide (80 Å for cells of up to eight atoms). The cell and atoms are relaxed within their starting symmetry, from a measured structure or a listed one that a learned potential may have relaxed. Additives sit where the learned potential PET-MAD, by relaxing candidates, finds them lowest. The elements and rivals were relaxed beforehand in the same way. Where a crystal has no moments and its bands overlap by under 0.4 eV, its gap is given too, in r²SCAN and HSE06, without spin–orbit coupling.", "check_against_measurements": {"summary": "For plain compounds the change of volume passed its check against diffraction, where differences between two missed by 1.6 percentage points (root mean square, 106 crystals), or 2.1 for those of Fe and Co (19). So did an additive's effect on it in alloys without Fe or Co, missing by 0.8 in 10 series. The heat was compared with calorimetry on 52 crystals, and on 11 additions, whose effects it missed by 3.7 kJ for each mole of atoms, against a bar of 2.5, and the energy above rivals is unchecked.", "properties": {"change of volume": {"bar": "missed, with an error in an additive's effect of 1.01 percentage points in alloys with Fe or Co, the only ones that missed, against a bar of 1 and 1.7 for predicting no change", "least_change_taken_as_resolved": "2.2 percentage points"}, "heat of reaction": {"bar": "missed, with an error in a change of 11 kJ for each mole of atoms, against a bar of 8 and 27 for predicting no change", "least_change_taken_as_resolved": "11.1 kJ/mol of atoms"}}}, "no_result": "The electrons did not reach self-consistency.", "run_times": ["search of arrangements with the learned potential PET-MAD (24 atoms): 59 s on 16 vCPUs (AMD EPYC).", "a step, with no result: 3,059 s on 16 vCPUs (Intel Xeon)."]}